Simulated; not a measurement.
{"formula": "Fe5B3", "space_group": "I4/mcm", "property": "optical response and colour of a metal", "method": {"name": "r²SCAN", "program": "dft", "known_error": "In our tests on 21 metals, its reflectance near 633 nm missed the measured one by 4 percentage points in the median, but by 19 to 28 in copper, TiN and AuAl₂, and in an earlier test by 38 in VN."}, "notes": ["The spectrum is that of independent particles, without local fields or spin–orbit coupling. The free electrons' damping isn't calculated, but taken as 0.1 eV. The transitions between bands are smeared by 0.1 eV, and their lifetimes, which would smooth peaks and dips, are left out.", "A reflectance is a flat surface's at normal incidence, and the colour is that of its mirror reflection in daylight. They and ε are means over polarisations. The film is free-standing and has that mean ε, and the sunlight is AM1.5G. The sphere is far smaller than the wavelength, and a value for a range is a mean over photon energy.", "These are the figures of the magnetic order that is given, and can change much with that order. The plasma energy and colour can be far off if the moments are false.", "The lowest plasmon is taken as the first energy at which ε₁ rises through zero with an ε₂ under 2, or under 5 if that zero is sharp. The strongest peak of energy loss can lie far higher. Over 8 eV ε₁ often grazes zero, so the plasmon can be many eV wide, and another zero could have counted. Its energy hasn't been tested against measurement.", "The remaining notes are on the crystal's structure and ground state.", "r²SCAN puts the magnetic metals Cr, Fe and Co too low in energy beside many of their compounds, so one that has been made can seem unstable, most of all where that element is among its competing phases.", "r²SCAN can give a metal moments that are too large, or that the real one lacks, and can choose the wrong order."], "values": {"unscreened_plasma_energy_of_free_electrons_eV": 4.43, "least_unscreened_plasma_energy_over_polarisations_eV": 4.22, "polarisation_of_plasmon_and_onset": "none, as they are those of the mean ε", "lowest_plasmon_eV": 23.34, "interband_onset_eV": null, "reflectance_percent": {"450 nm": 52, "550 nm": 53, "633 nm": 54, "650 nm": 55}, "permittivity_at_633_nm": {"ε1": -0.86, "ε2": 20}, "interband_ε2": {"0.5 eV": 64, "0.75 eV": 50, "1 eV": 39, "1.25 eV": 29, "1.5 eV": 22, "2 eV": 19, "3 eV": 13, "5 eV": 8.3}, "plasmonic_quality_−ε1/ε2_at_633_nm": 0.04, "colour_CIELAB": {"L*": 78, "a*": 0, "b*": 2, "C*": 2}, "sunlight_absorbed_by_an_opaque_piece_percent": 40, "daylight_through_a_10_nm_film_percent": 24, "width_of_hyperbolic_range_eV": 0.0, "absorption_of_a_small_sphere_in_water_um2_per_um3": {"400 to 700 nm": 16, "700 to 1350 nm": 5.4}, "mean_interband_ε2_from_800_to_2500_nm": 39}, "structure": {"cell": {"a": 5.377, "c": 9.922}, "sites": [["Fe", "4c", 0, 0, 0], ["Fe", "16l", 0.1705, 0.6705, 0.1466], ["B", "4a", 0, 0, 0.25], ["B", "8h", 0.3819, 0.8819, 0]], "relaxed_in": "r²SCAN", "starting_structure": "a calculated one, made by putting other elements into a structure from the Materials Project or the Crystallography Open Database and relaxing it with the learned potential PET-OMat"}, "ground_state": {"method": "r²SCAN", "program": "dft", "energy_above_hull_meV_per_atom": 12, "magnetic_order": "ferromagnetic"}, "notes_on_the_results": {"notes": ["The DFT code found the electrons' ground state again for the spectrum, with its own PAW datasets, at the structure that an earlier build had relaxed. The spectrum's ε₁ includes, at each photon energy, the part from the empty bands above those that are summed, and from the atoms' cores where their datasets allow that.", "The free electrons' plasma energy is 4.43 eV (4.5 across c and 4.2 along c). The mean ε₁ first rises through zero at 3.40 eV, but with an ε₂ of 11 that is too damped to count as a plasmon. The lowest zero that is sharp, or has little loss, is the plasmon at 23.34 eV.", "The mean ε₂ of the transitions between bands is already over 1 at 0.3 eV, the lowest energy that is looked at, so no onset is given. A clear window, in which it stays under 1 just above the plasmon, is looked for only where the plasmon lies under 5 eV.", "At 633 nm, depending on the polarisation, it reflects 53% across c and 56% along c, a contrast of 3 points.", "The absorption of a small sphere of it in water has no strong, clear peak between 0.5 and 5 eV, but rises to 56 μm² per μm³ by 5 eV. The sphere's plasmon needs ε₁ near −3.5 and a small ε₂.", "From 6.73 eV to 7.20 eV, ε₁ is negative for one polarisation and positive for another, and that is the widest of several such stretches. But to count as hyperbolic it has to be larger in size than ε₂ in both, and no such range is 0.05 eV wide. Within that stretch it comes nearest at 6.96 eV, where ε is −0.22 + 6.3i across c and 0.57 + 6.5i along c."]}, "run_times": {"this_property": ["r²SCAN single point with independent-particle optics (16 atoms, 600 k-points, 101 empty bands, k·p interpolation between the k-points, spin-polarised): 2.6 min on 16 vCPUs (Intel Xeon)."]}}